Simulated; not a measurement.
{"fragment": "cyclo[C(C(C)(CH2))CCC(CH2)CHCH]", "formula": "C10H6", "face": "Ru(10-15)", "about": "Part of a network of reactions for the thermal atomic layer deposition of Ru on itself. The slab was cut from the crystal at rev-vdW-DF2's lattice (a = 2.711, c = 4.276 Å), and is 7.2 Å thick, with its lowest 50% of atoms held. It has narrow (0001) terraces, between steps of both close-packed sorts. In rev-vdW-DF2's tests of this slab with Cl, CO and an adatom, a finer k-mesh than the energies' moved an energy of adsorption by up to 0.01 eV (0.6%), a wider cell (where the site was the same) by 0.01 eV (0.6%), and more held layers by 0.13 eV (7.0%), where the percentages are of those energies' mean size.", "method": "Plane-wave PAW DFT. rev-vdW-DF2 made the structures and vibrations, from starts that learned potentials proposed, and r²SCAN+rVV10, optB88-vdW and RPBE are single points on those structures. optB88-vdW is close kin to rev-vdW-DF2, so their agreement shows little, and RPBE has no dispersion, so it binds large fragments too weakly. A star marks what is adsorbed. Each fragment is alone in its cell on a clean face, where a film that grows is crowded and rough. Energies are electronic, with no zero-point energy unless they say so. The slab is Ru100, with its lowest 50 atoms held, in a cell of 1.69 nm² by 25 Å, with a dipole correction. Its k-mesh is 2×2 shifted for structures and 2×2 shifted for energies, which are extrapolated from a Gaussian smearing of 0.2 eV. Each energy had a search for lower electronic states. rev-vdW-DF2's also tested for a magnet, and the other methods have spin only where it found one. Free molecules and solids were relaxed in rev-vdW-DF2 too, in cells and meshes of their own, and each method has one cutoff for them and the slab. Atoms count as bonded within 1.22 times the sum of their covalent radii plus 0.1 Å, and hollows of different stacking aren't told apart. Wavenumbers are with the slab held still, so by the reduced mass the stretch of a bond to one of its atoms is too low, by up to about half where that atom is much the lighter.", "search": "The learned potential PET-MAD relaxed 112 starts, which were made by docking it at random sites. It then tried 96 changes to the lowest. Another learned potential relaxed 144 more starts. DFT relaxed 4 of the proposed structures.", "known_errors": ["Against 9 binding energies of H, O and small molecules on Ru, Rh and Ir, derived from measurements, the mean absolute error was 0.33 eV (29% of the mean size) in rev-vdW-DF2, 0.49 (43%) in r²SCAN+rVV10, 0.33 (29%) in optB88-vdW and 0.29 (25%) in RPBE. In rev-vdW-DF2, all of them were too strong. RPBE's error is mostly that of NH₃ and two alkanes, which it binds too weakly or not at all. In rev-vdW-DF2, 7 differences between them of over 0.2 eV (0.61 on average) were 25% off, and 100% had the right sign. So rev-vdW-DF2 missed our pass mark (0.2 eV and 25%, with differences under 50% off and 85% right in sign). Trends between faces are barely tested. No measured case had a halogen, a precursor or a large ligand, or was on Mo or a compound.", "A random 75 early fragments were searched again, about three times as hard and from another seed. In rev-vdW-DF2 that found a state over 0.1 eV lower (3% of a mean formation energy) in 6 of them, by at most 0.8 eV. The larger ones among them had had about 50 to 65 starts on PET-MAD, where later ones have 112."], "first_starts_that_became_something_else_on_PET-MAD": {"cyclo[C(C(C)(CH2))CCC(CH2)CHC]* + H*": 3, "[CH2][C]1[C][C][C]([C]2[C][CH2]2)[CH][CH]1*": 2, "[CH2][C]1[C][CH]2[CH][C]1[C][C][C]2[CH2]*": 1, "[C][C]1[CH][CH][C]2[C][CH2][C]([CH2])[C]12*": 1, "others": 5}, "formation_energy_eV": {"reaction": "10 CH4(g) → cyclo[C(C(C)(CH2))CCC(CH2)CHCH]* + 17 H2(g)", "rev-vdW-DF2": 8.07, "r²SCAN+rVV10": 9.18, "optB88-vdW": 8.39, "RPBE": 11.95, "range": "3.88 eV, 41% of their mean size (1.11 eV without RPBE)", "signs": "agree"}, "in_rev-vdW-DF2": {"bonded": "C to 3 Ru; C to 1 Ru (×6); C to 2 Ru (×3)", "bonds_to_the_slab_Å": {"C1–Ru(s)": [1.98, 2.04, 2.06], "C2–Ru(s)": [2.24], "C3–Ru(s)": [2.31, 2.41], "C6–Ru(s)": [2.36], "C7–Ru(s)": [2.06, 2.27], "C8–Ru(s)": [2.14, 2.19], "C9–Ru(s)": [2.45], "C10–Ru(s)": [2.16], "C13–Ru(s)": [2.2], "C15–Ru(s)": [2.53]}, "own_bonds_Å": {"C1–C2": 1.47, "C2–C3": 1.45, "C2–C6": 1.47, "C6–C7": 1.49, "C7–C8": 1.45, "C8–C9": 1.48, "C9–C10": 1.46, "C9–C13": 1.44, "C6–C15": 1.44, "C13–C15": 1.43}, "bader_charge_e": -1.63, "bader_charges_e": {"C1": -0.5, "C2": -0.06, "C3": -0.23, "C6": -0.06, "C7": -0.29, "C8": -0.27, "C9": -0.05, "C10": -0.18, "C13": -0.12, "C15": -0.11}, "work_function_eV": {"clean": 4.87, "with_it": 4.44}, "d_band_centre_of_the_bonded_atoms_when_clean_eV": -1.45, "largest_move_of_a_slab_atom_Å": 0.19, "wavenumbers_cm-1": "111 186 232 236 269 308 321 331 365 404 422 451 465 513 531 558 576 590 612 619 642 711 756 788 840 866 904 943 955 971 1019 1087 1154 1196 1213 1247 1257 1268 1379 1387 1409 1417 2794 2937 3032 3058 3062 3094", "poses_and_their_eV_above_it_on_the_structures_mesh": [["C to 3 Ru; C to 1 Ru (×6); C to 2 Ru (×3)", 0.0], ["C to 3 Ru; C to 1 Ru (×7); C to 2 Ru (×2)", 0.08], ["C to 4 Ru; C to 2 Ru (×3); C to 1 Ru (×6)", 0.38]], "structure_Å": "C1 0.00 0.00 -0.07; C2 0.42 0.93 0.99; C3 1.69 0.67 1.63; H4 1.97 1.20 2.55; H5 1.92 -0.42 1.71; C6 -0.29 2.21 1.12; C7 -1.56 2.55 0.43; C8 -2.17 3.85 0.53; C9 -1.50 4.92 1.30; C10 -2.02 6.27 1.46; H11 -3.10 6.38 1.34; H12 -1.64 6.81 2.34; C13 -0.27 4.57 1.96; H14 0.15 5.28 2.68; C15 0.32 3.28 1.88; H16 1.15 3.07 2.56; Ru(s) -0.25 1.38 -1.58; Ru(s) 1.08 -1.06 -1.44; Ru(s) -1.63 -0.97 -0.65; Ru(s) 1.75 2.39 -0.06; Ru(s) 3.12 0.10 -0.09; Ru(s) -1.52 3.73 -1.50; Ru(s) -2.90 1.43 -0.67; Ru(s) -4.04 3.87 -0.61; Ru(s) 0.54 4.88 -0.06; Ru(s) -0.86 7.18 -0.12"}, "run_times": ["a search for a fragment's poses with the learned potential PET-MAD (116 atoms): 1,441 s on 16 vCPUs (AMD EPYC).", "relaxations with a learned potential, and not DFT (116 atoms): 34 s on one shared H100.", "rev-vdW-DF2 relaxation of a slab, 5 runs (100 to 116 atoms): 60 to 401 s each on 16 vCPUs (AMD EPYC, Intel Xeon).", "rev-vdW-DF2 single point on a slab, with a search for lower electronic states, 4 runs (100 to 116 atoms): 44 to 991 s each on 16 vCPUs (AMD EPYC).", "r²SCAN+rVV10 single point on a slab, with a search for lower electronic states, 2 runs (100 to 116 atoms): 226 to 320 s each on 16 vCPUs (AMD EPYC).", "optB88-vdW single point on a slab, with a search for lower electronic states, 2 runs (100 to 116 atoms): 54 to 90 s each on 16 vCPUs (AMD EPYC, Intel Xeon).", "RPBE single point on a slab, with a search for lower electronic states, 2 runs (100 to 116 atoms): 59 to 77 s each on 16 vCPUs (AMD EPYC, Intel Xeon).", "rev-vdW-DF2 force constants of an adsorbate by finite differences in the DFT code, 3 runs (116 atoms): 1,133 to 1,620 s each on 16 vCPUs (AMD EPYC)."]}